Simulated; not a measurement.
{"formula": "Lu(SeO3)F", "space_group": "P2_1/m", "property": "Bader charges", "method": {"name": "r²SCAN, with Bader's analysis of the density", "program": "our DFT code", "known_error": "In our tests on over 100 crystals, our DFT code's and VASP's mean charges of an element differed by 0.01 e in the median, and by about 0.3 e at most, in perchlorates, where our DFT code's match a calculation with all the electrons."}, "notes": ["A Bader charge is not an oxidation state: in a salt it's usually smaller, and in an alloy it also counts how the atoms share the space.", "Our own script averages the atoms' charges, and gives any maximum of the density on a bond between two like atoms of a non-metal or metalloid to those atoms.", "The remaining notes are on the crystal's structure and ground state.", "The gap in r²SCAN is typically 20 to 30% too narrow, by our tests."], "values": {"mean_charges_e": {"Lu": 2.33, "Se": 2.11, "O": -1.21, "F": -0.81}, "mean_basin_volumes_Å3": {"Lu": 11.7, "Se": 18.2, "O": 16.0, "F": 17.4}}, "structure": {"cell": {"a": 4.304, "b": 6.89, "c": 6.485, "beta": 95.08}, "sites": [["Lu", "2e", 0.0382, 0.25, 0.129], ["Se", "2e", 0.8181, 0.25, 0.6472], ["O", "2e", 0.0809, 0.25, 0.4732], ["O", "4f", 0.0499, 0.5725, 0.1796], ["F", "2e", 0.5372, 0.25, 0.1368]], "relaxed_in": "r²SCAN", "starting_structure": "a calculated one from the Materials Project"}, "ground_state": {"method": "r²SCAN", "program": "our DFT code", "energy_above_hull_meV_per_atom": 2, "magnetic_order": "none"}, "run_times": {"this_property": ["Our DFT code, r²SCAN single point with Bader charges (12 atoms, 216 k-points): 27 s on 4 vCPUs (AMD EPYC)."]}}